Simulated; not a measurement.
{"formula": "BaMgNiH4", "space_group": "P2_13", "property": "spin–orbit splittings at the band edges", "method": {"name": "r²SCAN with spin–orbit coupling", "program": "dft", "known_error": "In our tests on 11 semiconductors with no atom heavier than tellurium, r²SCAN's split-off energies were typically 5% under the measured ones (in Carrier and Wei, arXiv:cond-mat/0403409), while its gaps are usually too narrow, and its spin splittings have had only one test against measurement (Sakano et al., arXiv:1205.3005)."}, "notes": ["The bands, and so the gap, were made self-consistent with spin–orbit coupling, with no atom moved.", "Coordinates of k are in the reciprocal axes of the conventional cell.", "The remaining notes are on the crystal's structure and ground state.", "The gap in r²SCAN is typically 20 to 30% too narrow, by our tests."], "values": {"r²SCAN_gap_without_the_coupling_eV": 1.77, "r²SCAN_gap_with_the_coupling_eV": 1.76, "valence_top_at": "near k = (0.5, 0, 0.46)", "conduction_bottom_at": "near k = (0.46, 0, 0)", "valence_spin_splitting_meV": 13, "conduction_spin_splitting_meV": 9, "conduction_spin_splitting_coefficient_α_eV_Å": 0.17}, "structure": {"cell": {"a": 7.098}, "sites": [["Ba", "4a", 0.3388, 0.3388, 0.3388], ["Mg", "4a", 0.6462, 0.6462, 0.6462], ["Ni", "4a", 0.0739, 0.0739, 0.0739], ["H", "4a", 0.9442, 0.9442, 0.9442], ["H", "12b", 0.0264, 0.5968, 0.2286]], "relaxed_in": "r²SCAN", "starting_structure": "a guess, made by putting other elements into another crystal's structure, and relaxing or resizing it with learned potentials"}, "ground_state": {"method": "r²SCAN", "program": "dft", "energy_above_hull_meV_per_atom": 0, "magnetic_order": "none"}, "notes_on_the_results": {"notes": ["Without the coupling, neither edge is a threefold level that lies clear of the other bands, so no split-off energy is given.", "Spins at the valence edge: the next level's spin isn't opposed to the edge's. The edge and the nearest level with an opposed spin lie 13 meV apart. The edge lies 0.037 Å⁻¹ from M, where time reversal makes them meet, and 3.1 meV higher than the band there. At M the level is fourfold, or nearly, so no one linear coefficient describes it.", "Spins at the conduction edge: the band's two branches lie 8.6 meV apart. The edge lies 0.037 Å⁻¹ from X, where time reversal makes them meet, and under 1 meV lower than the band there. Near X they part by 2αk, with a linear coefficient α of 0.17 eV Å along [1 0 0] and next to nothing across it. The spins keep mostly to one axis, along [1 0 0]. Their component along it makes up 100% of their squared length, with each direction of k weighted by its splitting squared. The points that are equivalent to it, or nearly, have other axes, and over them all the share is 33%. Rashba's pattern makes up 0% of the spins' squared length, with the same weights."]}, "run_times": {"this_property": ["r²SCAN+SOC single point with band energies (28 atoms, 32 k-points, with a search for the band edges over many further k-points): 30 s on 16 vCPUs (AMD EPYC)."]}}